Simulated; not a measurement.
{"formula": "Sr3CrSb2O9", "space_group": "P-3m1", "property": "lattice thermal conductivity", "of": {"temperature_K": 300}, "method": {"name": "harmonic phonons by finite displacements in r²SCAN+U", "program": "Our DFT code for the forces and phonopy 4.13 for the interpolation, with our own scripts for the force constants and sums", "known_error": "In our tests of r²SCAN, 11 of 136 crystals with a measured structure had an imaginary mode, and in 7 crystals whose lowest mode was at 20i to 73i cm⁻¹, VASP's lay within 9 cm⁻¹ of it."}, "notes": ["The electrons are smeared by 0.15 eV, which weakens any anomaly that comes from the Fermi surface.", "r²SCAN can invent an imaginary mode in a magnetic metal: in our test it gave a stable ferromagnet (hcp Co) a large one, in two programs.", "The k-points can move a metal's low modes far: in our tests a denser mesh raised one by half in one metal, and made a large imaginary one real in another.", "The values leave out spin–orbit coupling.", "The remaining notes are on the crystal's structure and ground state.", "r²SCAN+U can choose the wrong magnetic order, or give one to a crystal that really has none."], "caution": "Some of these results are doubtful; see the notes after them.", "values": {"conductivity_W_per_m_K": null}, "structure": {"cell": {"a": 5.681, "c": 6.974}, "sites": [["Sr", "1a", 0, 0, 0], ["Sr", "2d", "1/3", "2/3", 0.3426], ["Cr", "1b", 0, 0, 0.5], ["Sb", "2d", "1/3", "2/3", 0.8247], ["O", "3e", 0.5, 0, 0], ["O", "6i", 0.1665, 0.8335, 0.6667]], "relaxed_in": "r²SCAN+U (U = 1 eV on Cr)", "starting_structure": "a calculated one from the Alexandria database"}, "ground_state": {"method": "r²SCAN+U", "program": "our DFT code", "energy_above_hull_meV_per_atom": 93, "magnetic_order": "ferromagnetic"}, "notes_on_the_results": {"notes": ["No conductivity was calculated, since the Boltzmann equation needs every phonon to be real.", "The imaginary modes weren't calculated again with more k-points, although too few can make one where the bands are steep.", "There are imaginary modes at 2 of the 4 wavevectors that were calculated. The lowest calculated mode is 137i cm⁻¹ at A. It has 100% of its kinetic energy on O. O moves furthest. So the crystal, as calculated, would distort at 0 K, unless zero-point motion prevents it. Heat can make such a structure stable, which harmonic phonons can't show.", "The remaining notes are on the crystal's structure and ground state.", "The ground state's Fermi level lies about 1.4 eV above a gap of about 0.6 eV, with 1 electron between them for every 15 atoms.", "The crystal comes out as a metal with its U, which suits insulators: a U favours moments, and an order of charges or orbitals that would open a gap can be missed."]}, "run_times": {"this_property": ["Our DFT code, r²SCAN+U single point, 53 runs (spin-polarised): from 9 s (15 atoms, 288 k-points) to 4.3 min (30 atoms, 144 k-points) on 16 vCPUs, summing to 1.7 h.", "phonopy, phonon spectrum and thermal properties from given force constants (15 atoms): 2 s on 4 vCPUs (AMD EPYC).", "phonopy, phonon density of states from given force constants (15 atoms): 2 s on 4 vCPUs (AMD EPYC).", "Together these used 27 vCPU-hours."]}}